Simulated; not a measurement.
{"material": "amorphous SiO₂/largely crystalline HfO₂ with an oxide layer of 50% Gd and 50% Sm, at 3.6×10¹⁴ cations/cm²", "family": "thinner and thicker dipole layers between amorphous silica and largely crystalline hafnia", "design": {"dopant": "Sm", "codopant": "Gd", "share": 50, "cations": 4}, "added_cations_1e14_per_cm2": {"Gd": 1.81, "Sm": 1.81}, "method": "Learned potentials made this structure. NEP89 quenched the two films, and PET-MAD relaxed them, and then, with every mass set to 25 u, melted the middle of the stack at 5000 K, held it at 3200 K for 4.5 ps, cooled it to 1400 K in 9 ps and then to 100 K, and relaxed it. r²SCAN in VASP at 420 eV (PAW, Γ point, dipole correction) then relaxed it for up to 12 steps, towards 0.12 eV/Å. Atoms tagged 0 stayed where the potentials put them, and those tagged 2 moved as one body. A threshold shift is the vacuum step of a blank, which is the same stack with a layer of HfO₂, less this stack's. The learned potential is poor for open 4f shells, so it melted Y in place of Gd, and only the DFT relaxation tells the two apart. There Gd is trivalent, with its 4f electrons held in the core, so their levels are left out of the gap. The learned potential is poor for open 4f shells, so it melted Y in place of Sm, and only the DFT relaxation tells the two apart. There Sm is trivalent, with its 4f electrons held in the core, so their levels are left out of the gap. Our DFT code has no PAW file of Eu, Gd or Yb with 4f in the core, so VASP calculated these cells. The undoped ones are our DFT code's. The blank's layer has as many cations as this one. What HSE06 adds to the blank is taken from a blank with eight. No cell was tested for whether bonds still join the silica to the hafnia.", "check_against_measurements": "At this dose the method failed its check. With La, Al and Y, mean shifts from the blank were 0.165 V off, where predicting no shift gives 0.166, though the three came out in the measured order. From the stack with no layer, which wasn't the check's zero, they were 0.05 V off. The measured values were interpolated or scaled from other doses, and the other elements and quantities are unchecked at this one. Measured with Gd alone, in other stacks: about −0.35 V from a cap of unknown dose, though +0.11 V without the gate's silicon overlayer (Caraveo-Frescas et al., Applied Physics Letters, 2012). No measured shift was compared for Sm.", "limits": "There is no silicon channel, gate metal or fixed charge, and the layer was put at the interface by hand. The potentials have no explicit long-range electrostatics. PET-MAD's energies favour large dipoles more than r²SCAN's do, so it probably exaggerates differences between layers. The slab's free faces can set its gap. The melt's height is fixed by an assumed volume for each oxide, which the added thickness mostly repeats.", "note": "This is one small glass. Its step scatters from glass to glass by 0.6 to 1.2 V, depending on the layer, so only the mean of many is a prediction. A state's shares are of its weight inside VASP's PAW spheres, and another division would give other shares.", "caution": "Some of these results are doubtful; see the notes after them.", "zero_of_the_shifts": "The blank only adds HfO₂ to HfO₂, which should shift nothing, yet its vacuum step lies 0.21 ± 0.05 V from that of the stack with no layer, for an unknown cause. So the zero of these shifts is unsure by about that much, and those from the blank were mostly more negative than the measured ones.", "threshold_shift_of_all_cells_V": {"mean": -0.301, "standard_error": 0.076, "cells": 128, "mean_from_the_stack_with_no_layer": -0.088}, "r2SCAN": {"vacuum_step_hafnia_less_silica_eV": -0.53, "slab_gap_eV": 4.092, "highest_filled_state_shares": {"O": 0.95, "Si": 0.0, "Hf": 0.04, "Gd": 0.01, "Sm": 0.0}, "lowest_empty_state_shares": {"O": 0.13, "Si": 0.0, "Hf": 0.86, "Gd": 0.0, "Sm": 0.0}, "threshold_shift_V": -1.066, "largest_force_left_eV_per_angstrom": 0.121, "dopants": {"Gd": {"effective_coordination_number": 6.52, "oxygen_bond_angstrom": 2.352, "share_of_its_oxygens_on_Si": 0.36, "share_of_its_oxygens_on_Hf": 0.86}, "Sm": {"effective_coordination_number": 5.48, "oxygen_bond_angstrom": 2.399, "share_of_its_oxygens_on_Si": 0.67, "share_of_its_oxygens_on_Hf": 0.75}}, "Si_O_Si_bridges": 40, "oxygens_on_one_Si": 16, "O_O_bonds": 0}, "structure_from_the_learned_potentials": {"cell_angstrom": [10.5, 10.5, 28.0], "elements": "O O Si O O O O O O Si Si O Si Si Si O O O Si O O O Si O O O Si Si O O Si O O O Si O Si O O Si O O O O O Si O Si O Si Si O O Si Si Si O O O O O Si O O O O Si Si O O O O Hf O O Hf Hf O O Hf O O O Hf O O O O O O O O O Hf O O O Hf Hf O O Hf O Hf O O Hf O Hf O Hf O O O Hf O Hf Hf O O O O O Hf Hf O Hf Hf Hf Hf O O O O O O Hf O O O O Hf O O O Gd Gd O O O Sm O O Sm", "tags": "0111101110000010111110111110000101101110001000100110001101101110110101012112212111112221121122221122211112222121211112222211211211111122112222221111111111", "positions_angstrom": [[4.499, 5.243, 8.098], [9.883, 3.206, 9.515], [7.258, 1.107, 11.208], [5.452, 9.254, 11.331], [3.071, 9.82, 12.442], [5.368, 9.921, 7.928], [7.28, 8.152, 12.95], [8.876, 9.012, 15.296], [1.858, 7.648, 12.235], [0.792, 3.009, 8.749], [7.914, 2.068, 6.475], [8.447, 5.785, 8.608], [2.76, 0.124, 5.734], [0.438, 2.083, 5.964], [7.594, 5.991, 9.975], [2.792, 8.955, 5.321], [0.636, 4.014, 14.581], [0.693, 9.624, 13.814], [2.084, 8.826, 13.352], [3.949, 0.979, 10.581], [1.924, 2.594, 9.854], [0.823, 3.657, 5.58], [3.961, 9.927, 11.079], [6.344, 1.168, 9.885], [0.241, 10.054, 16.471], [8.204, 2.432, 11.265], [0.479, 4.755, 13.157], [3.788, 9.513, 8.122], [1.086, 4.467, 8.03], [6.609, 2.054, 5.47], [2.963, 7.455, 6.152], [6.084, 5.489, 9.98], [4.731, 3.863, 5.844], [6.503, 1.32, 12.632], [4.525, 5.121, 9.72], [4.02, 1.155, 5.316], [2.861, 6.352, 12.035], [9.251, 0.942, 14.61], [7.549, 7.55, 10.451], [8.201, 5.135, 7.151], [9.337, 1.757, 5.721], [6.716, 5.608, 6.582], [10.42, 3.663, 12.056], [8.079, 3.522, 7.179], [2.84, 0.066, 7.354], [6.01, 0.874, 8.344], [4.303, 3.592, 10.237], [5.057, 2.26, 6.002], [9.622, 5.495, 6.381], [9.283, 3.602, 10.953], [3.635, 2.125, 13.873], [3.342, 8.028, 7.629], [1.396, 0.926, 5.274], [5.08, 5.308, 6.569], [3.286, 2.44, 10.75], [7.004, 8.719, 11.459], [7.493, 1.018, 7.665], [3.16, 2.482, 12.369], [4.124, 6.597, 12.969], [1.676, 6.366, 6.168], [3.43, 6.045, 10.503], [7.304, 6.112, 16.682], [8.489, 5.07, 11.016], [4.261, 6.503, 5.771], [3.427, 9.275, 9.699], [2.68, 8.296, 14.788], [0.707, 5.04, 6.518], [10.089, 10.118, 14.919], [0.707, 1.94, 7.546], [1.953, 5.117, 12.563], [5.08, 1.998, 7.615], [4.699, 3.314, 14.408], [9.02, 4.728, 21.187], [5.455, 10.146, 19.11], [4.599, 0.858, 14.376], [3.768, 2.142, 22.292], [7.268, 2.142, 22.294], [2.401, 2.148, 14.863], [5.518, 6.091, 22.667], [9.288, 8.668, 17.325], [3.934, 0.035, 17.045], [3.667, 2.703, 17.188], [9.281, 10.165, 18.903], [0.332, 1.224, 18.524], [0.264, 8.865, 20.911], [9.021, 3.286, 22.716], [3.768, 8.864, 20.908], [6.382, 4.999, 12.724], [3.322, 5.312, 16.462], [3.772, 6.142, 20.709], [7.446, 4.495, 16.866], [8.706, 6.707, 17.259], [7.263, 8.863, 20.909], [9.013, 9.977, 21.194], [7.266, 6.144, 20.709], [9.014, 0.842, 22.667], [2.057, 5.247, 18.997], [0.122, 5.799, 18.458], [5.516, 9.98, 21.197], [7.273, 3.614, 20.901], [2.017, 3.284, 22.71], [1.933, 3.589, 16.215], [6.943, 2.342, 15.335], [6.59, 3.211, 13.532], [5.954, 2.085, 18.268], [0.269, 6.145, 20.707], [5.521, 4.73, 21.186], [5.517, 0.846, 22.673], [0.265, 7.387, 22.297], [8.613, 2.09, 18.165], [3.767, 7.388, 22.297], [7.391, 8.896, 17.951], [9.012, 8.532, 22.721], [1.932, 10.317, 18.84], [7.958, 6.017, 13.338], [0.558, 2.151, 16.792], [7.262, 3.661, 18.642], [0.267, 2.141, 22.291], [2.016, 6.088, 22.663], [3.771, 3.612, 20.899], [2.017, 0.842, 22.664], [0.264, 0.894, 20.708], [5.492, 4.686, 19.06], [7.292, 0.461, 18.516], [7.263, 7.388, 22.298], [9.964, 6.025, 13.225], [5.174, 1.765, 16.148], [2.016, 9.976, 21.192], [5.449, 8.88, 17.349], [3.901, 5.813, 18.336], [0.508, 7.712, 17.85], [7.083, 6.374, 15.098], [6.522, 0.196, 16.574], [1.883, 2.32, 19.068], [3.774, 0.894, 20.71], [2.016, 8.531, 22.72], [3.518, 1.272, 18.681], [8.994, 4.702, 19.134], [7.264, 0.894, 20.71], [0.269, 3.614, 20.897], [5.514, 8.535, 22.726], [2.02, 4.728, 21.186], [9.017, 6.09, 22.665], [5.519, 3.288, 22.712], [7.895, 10.101, 11.266], [9.229, 2.981, 15.712], [2.197, 9.036, 16.926], [5.489, 8.642, 15.372], [8.343, 4.077, 14.014], [0.315, 4.661, 16.944], [6.89, 10.055, 14.423], [5.887, 6.681, 17.286], [3.736, 7.787, 17.877], [4.526, 6.705, 14.971]]}, "structure_after_r2SCAN": {"cell_angstrom": [10.5, 10.5, 28.0], "elements": "O O Si O O O O O O Si Si O Si Si Si O O O Si O O O Si O O O Si Si O O Si O O O Si O Si O O Si O O O O O Si O Si O Si Si O O Si Si Si O O O O O Si O O O O Si Si O O O O Hf O O Hf Hf O O Hf O O O Hf O O O O O O O O O Hf O O O Hf Hf O O Hf O Hf O O Hf O Hf O Hf O O O Hf O Hf Hf O O O O O Hf Hf O Hf Hf Hf Hf O O O O O O Hf O O O O Hf O O O Gd Gd O O O Sm O O Sm", "tags": "0111101110000010111110111110000101101110001000100110001101101110110101012112212111112221121122221122211112222121211112222211211211111122112222221111111111", "positions_angstrom": [[4.499, 5.243, 8.098], [9.884, 3.268, 9.501], [7.3, 1.205, 11.173], [5.518, 9.367, 11.314], [3.09, 9.879, 12.388], [5.368, 9.921, 7.928], [7.377, 8.121, 12.8], [8.973, 9.067, 15.224], [1.77, 7.766, 12.06], [0.792, 3.009, 8.749], [7.914, 2.068, 6.475], [8.447, 5.785, 8.608], [2.76, 0.124, 5.734], [0.438, 2.083, 5.964], [7.566, 6.065, 9.945], [2.792, 8.955, 5.321], [0.767, 4.029, 14.49], [0.734, 9.722, 13.744], [2.078, 8.873, 13.244], [3.981, 1.014, 10.516], [1.93, 2.59, 9.825], [0.823, 3.657, 5.58], [4.0, 9.973, 11.057], [6.377, 1.237, 9.861], [0.284, 10.165, 16.422], [8.247, 2.531, 11.249], [0.605, 4.854, 13.123], [3.788, 9.513, 8.122], [1.086, 4.467, 8.03], [6.609, 2.054, 5.47], [2.963, 7.455, 6.152], [6.058, 5.538, 10.032], [4.731, 3.863, 5.844], [6.501, 1.458, 12.552], [4.504, 5.155, 9.708], [4.02, 1.155, 5.316], [2.842, 6.528, 11.864], [9.294, 1.026, 14.536], [7.517, 7.664, 10.26], [8.201, 5.135, 7.151], [9.337, 1.757, 5.721], [6.716, 5.608, 6.582], [10.518, 3.842, 11.957], [8.079, 3.522, 7.179], [2.84, 0.066, 7.354], [6.01, 0.874, 8.344], [4.299, 3.635, 10.253], [5.057, 2.26, 6.002], [9.622, 5.495, 6.381], [9.31, 3.716, 10.941], [3.653, 2.166, 13.802], [3.342, 8.028, 7.629], [1.396, 0.926, 5.274], [5.08, 5.308, 6.569], [3.288, 2.458, 10.716], [7.054, 8.783, 11.361], [7.493, 1.018, 7.665], [3.094, 2.479, 12.321], [4.165, 6.951, 12.625], [1.676, 6.366, 6.168], [3.334, 6.077, 10.35], [7.429, 6.205, 16.701], [8.441, 5.171, 11.048], [4.261, 6.503, 5.771], [3.466, 9.278, 9.7], [2.672, 8.268, 14.63], [0.707, 5.04, 6.518], [10.139, 10.207, 14.858], [0.707, 1.94, 7.546], [2.086, 5.27, 12.573], [5.08, 1.998, 7.615], [4.689, 3.389, 14.297], [9.049, 4.781, 21.023], [5.497, 10.164, 18.957], [4.652, 0.913, 14.254], [3.797, 2.194, 22.129], [7.297, 2.195, 22.131], [2.498, 2.164, 14.884], [5.546, 6.143, 22.504], [9.359, 8.728, 17.242], [3.972, 0.12, 16.905], [3.72, 2.8, 17.137], [9.296, 10.195, 18.786], [0.36, 1.24, 18.376], [0.293, 8.918, 20.747], [9.05, 3.339, 22.553], [3.797, 8.917, 20.744], [6.274, 5.262, 13.11], [3.382, 5.358, 16.328], [3.801, 6.195, 20.545], [7.5, 4.575, 16.774], [8.788, 6.77, 17.403], [7.291, 8.916, 20.746], [9.042, 10.03, 21.03], [7.295, 6.197, 20.545], [9.042, 0.895, 22.503], [2.099, 5.279, 18.829], [0.144, 5.857, 18.335], [5.545, 10.033, 21.033], [7.302, 3.667, 20.737], [2.046, 3.336, 22.547], [1.981, 3.651, 16.18], [6.928, 2.437, 15.235], [6.617, 3.316, 13.504], [5.989, 2.115, 18.128], [0.297, 6.197, 20.544], [5.55, 4.783, 21.022], [5.546, 0.898, 22.51], [0.294, 7.44, 22.133], [8.634, 2.104, 18.0], [3.796, 7.441, 22.133], [7.437, 8.963, 17.732], [9.041, 8.585, 22.558], [1.969, 10.364, 18.707], [8.098, 6.127, 13.353], [0.597, 2.23, 16.69], [7.294, 3.676, 18.523], [0.295, 2.194, 22.127], [2.045, 6.141, 22.5], [3.799, 3.665, 20.735], [2.045, 0.894, 22.5], [0.293, 0.946, 20.544], [5.542, 4.725, 18.91], [7.305, 0.489, 18.36], [7.292, 7.441, 22.134], [10.088, 6.118, 13.244], [5.146, 1.812, 16.071], [2.045, 10.028, 21.028], [5.488, 8.892, 17.195], [3.951, 5.862, 18.191], [0.583, 7.756, 17.712], [7.478, 6.595, 15.136], [6.501, 0.256, 16.443], [1.892, 2.354, 18.924], [3.803, 0.946, 20.546], [2.045, 8.584, 22.556], [3.519, 1.313, 18.559], [9.041, 4.69, 18.994], [7.293, 0.947, 20.547], [0.297, 3.666, 20.733], [5.542, 8.588, 22.562], [2.049, 4.78, 21.022], [9.046, 6.143, 22.502], [5.548, 3.341, 22.548], [7.939, 10.19, 11.254], [9.279, 3.082, 15.643], [2.262, 9.019, 16.742], [5.506, 8.618, 15.234], [8.413, 4.123, 13.82], [0.337, 4.746, 16.806], [6.892, 10.144, 14.285], [5.964, 6.737, 17.191], [3.802, 7.834, 17.809], [4.742, 6.542, 14.632]]}, "notes_on_the_results": {"known_limit": "Where our DFT code holds a lanthanide's 4f shell in the core, it uses pslibrary's PAW files with an added f projector. That projector was set by agreement with VASP, so a repeat in VASP isn't wholly independent. "}, "run_times": ["melt and quench of 2 cells with the learned potential PET-MAD, 64 runs (154 atoms): 2,703 to 4,880 s each on 4 vCPUs (AMD EPYC).", "r²SCAN relaxation in VASP, 128 runs (154 atoms): 825 to 3,685 s each on 16 vCPUs (AMD EPYC, Intel Xeon).", "HSE06 single point in VASP, 4 runs (154 atoms): 1,452 to 1,565 s each on 16 vCPUs (AMD EPYC)."]}